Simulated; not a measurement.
{"formula": "Sc5Mg2Rh2Ga", "space_group": "P4/mbm", "property": "optical response and colour of a metal", "method": {"name": "r²SCAN", "program": "dft", "known_error": "In our tests on 21 metals, its reflectance near 633 nm missed the measured one by 4 percentage points in the median, but by 19 to 28 in copper, TiN and AuAl₂, and in an earlier test by 38 in VN."}, "notes": ["The spectrum is that of independent particles, without local fields or spin–orbit coupling. The free electrons' damping isn't calculated, but taken as 0.1 eV. The transitions between bands are smeared by 0.1 eV, and their lifetimes, which would smooth peaks and dips, are left out.", "A reflectance is a flat surface's at normal incidence, and the colour is that of its mirror reflection in daylight. They and ε are means over polarisations. The film is free-standing and has that mean ε, and the sunlight is AM1.5G. The sphere is far smaller than the wavelength, and a value for a range is a mean over photon energy.", "The lowest plasmon is taken as the first energy at which ε₁ rises through zero with an ε₂ under 2, or under 5 if that zero is sharp. The strongest peak of energy loss can lie far higher. Over 8 eV ε₁ often grazes zero, so the plasmon can be many eV wide, and another zero could have counted. Its energy hasn't been tested against measurement."], "values": {"unscreened_plasma_energy_of_free_electrons_eV": 2.9, "least_unscreened_plasma_energy_over_polarisations_eV": 2.56, "polarisation_of_plasmon_and_onset": "along c", "lowest_plasmon_eV": 12.33, "interband_onset_eV": null, "reflectance_percent": {"450 nm": 46, "550 nm": 50, "633 nm": 53, "650 nm": 54}, "permittivity_at_633_nm": {"ε1": -2.5, "ε2": 15}, "interband_ε2": {"0.5 eV": 81, "0.75 eV": 55, "1 eV": 30, "1.25 eV": 21, "1.5 eV": 17, "2 eV": 15, "3 eV": 12, "5 eV": 11}, "plasmonic_quality_−ε1/ε2_at_633_nm": 0.17, "colour_CIELAB": {"L*": 76, "a*": 1, "b*": 4, "C*": 4}, "sunlight_absorbed_by_an_opaque_piece_percent": 42, "daylight_through_a_10_nm_film_percent": 31, "width_of_hyperbolic_range_eV": 0.0, "absorption_of_a_small_sphere_in_water_um2_per_um3": {"400 to 700 nm": 19, "700 to 1350 nm": 6.9}, "mean_interband_ε2_from_800_to_2500_nm": 37}, "structure": {"cell": {"a": 11.17, "c": 3.351}, "sites": [["Sc", "2c", 0, 0.5, 0.5], ["Sc", "8j", 0.0698, 0.2017, 0.5], ["Mg", "4g", 0.1761, 0.6761, 0], ["Rh", "4g", 0.3703, 0.8703, 0], ["Ga", "2a", 0, 0, 0]], "relaxed_in": "r²SCAN", "starting_structure": "a calculated one from the Alexandria database"}, "ground_state": {"method": "r²SCAN", "program": "dft", "energy_above_hull_meV_per_atom": 67, "magnetic_order": "none"}, "notes_on_the_results": {"notes": ["The free electrons' plasma energy is 2.90 eV (2.6 across c and 3.5 along c). The plasmon is given for light polarised along c, where the crystal conducts best. That polarisation's ε₁ first rises through zero at 4.26 eV, but with an ε₂ of 8.4 that is too damped to count as a plasmon. The lowest zero that is sharp, or has little loss, is the plasmon at 12.33 eV.", "Up to 8 eV, the mean ε₂ of the transitions between bands has a local peak of 11 at 5.0 eV. For light polarised along c, the ε₂ of the transitions between bands is already over 1 at 0.3 eV, the lowest energy that is looked at, so no onset is given. A clear window, in which it stays under 1 just above the plasmon, is looked for only where the plasmon lies under 5 eV.", "At 633 nm, depending on the polarisation, it reflects 52% across c and 54% along c, a contrast of 3 points by the unrounded values.", "The absorption of a small sphere of it in water has no strong, clear peak between 0.5 and 5 eV, but rises to 47 μm² per μm³ by 5 eV. The sphere's plasmon needs ε₁ near −3.5 and a small ε₂.", "From 4.42 eV to 4.94 eV, ε₁ is negative for one polarisation and positive for another, and that is the widest of several such stretches. But to count as hyperbolic it has to be larger in size than ε₂ in both, and no such range is 0.05 eV wide. Within that stretch it comes nearest at 4.76 eV, where ε is 1.5 + 9.0i across c and −2.2 + 9.3i along c."]}, "run_times": {"this_property": ["r²SCAN single point with independent-particle optics (20 atoms, 144 k-points, 72-point k-mesh for the optics, 314 bands, k·p interpolation between the k-points): 6.9 min on 4 vCPUs (Intel Xeon)."]}}